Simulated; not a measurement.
{"formula": "KTaO3", "space_group": "Pm-3m", "property": "the optical frequencies, with the atoms that move in each", "method": {"name": "lattice dynamics at Γ, starting from the crystal as relaxed in PBE+D3", "program": "our DFT code", "run_in": "PBE+D3", "as_run": ["Our DFT code calculated the vibrations at Γ by perturbation theory in PBE+D3, for the relaxed crystal."], "in_general": "The harmonic frequencies at the zone centre of the primitive cell are calculated in the ground state's own method and magnetic order, for a metal or an insulator. They leave out the longitudinal shift, anharmonicity and the rest of the zone, so they can't show that a crystal is stable. Against 15 or more crystals' measurements, r²SCAN's and HSE06's highest frequency was typically 2 or 3% off, more if soft. Our DFT code gives the force constants, or VASP the forces on displaced atoms, from which our own scripts take them. The scripts impose the crystal's symmetry and the acoustic sum rule, and find the modes."}, "notes": ["Our DFT code calculated the vibrations at Γ by perturbation theory in PBE+D3, for the relaxed crystal."], "structure": {"cell": {"a": 4.004}, "sites": [["K", "1a", 0, 0, 0], ["Ta", "1b", 0.5, 0.5, 0.5], ["O", "3c", 0, 0.5, 0.5]], "relaxed_in": "PBE+D3", "starting_structure": "a measured one from the Crystallography Open Database"}, "values": {"lowest_optical_vibration_at_Γ_in_cm⁻¹": 21, "highest_vibration_at_Γ_without_the_longitudinal_shift_in_cm⁻¹": 522}, "notes_on_the_results": {"notes": ["Optical vibrations at Γ in cm⁻¹, each with the element that has the largest share of its kinetic energy: 21 (×3, 70% O), 184 (×3, 82% K), 260 (×3, 100% O), 522 (×3, 100% O). In a polar crystal these are the transverse frequencies.", "Each element's frequency in cm⁻¹, if one of its atoms moved in every primitive cell, all in step, with the other atoms held, as a root mean square over sites and directions: K 166, Ta 45 and O 339. The root mean square of all the frequencies at Γ, with the three acoustic ones as zero, is 273 cm⁻¹."]}, "run_times": {"this_calculation": ["Our DFT code, PBE+D3 DFPT Γ-point phonons with their ground state (5 atoms, 256 k-points): 7 s on 4 vCPUs (AMD EPYC)."]}}